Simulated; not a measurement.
{"formula": "Cs2In2(Te4O10)(TeO3)2", "space_group": "P-1", "property": "an insulator's gap by GW with its levels iterated, and r²SCAN's screening held", "method": {"name": "evGW₀, starting from the crystal as relaxed in r²SCAN", "program": "VASP 6.6.1; our DFT code", "as_run": ["evGW₀, by VASP on top of our DFT code's G₀W₀, on the structure that r²SCAN relaxed in our DFT code, without spin–orbit coupling or phonons. The levels in G are iterated, while the orbitals and the screening stay r²SCAN's."], "by_quantity": ["band gap, least direct gap: evGW₀"], "in_general": "The quasiparticle levels are put back into the Green's function until they reproduce themselves, while the orbitals and the screening stay r²SCAN's. That suits s and p semiconductors, and fails where r²SCAN's bands are poor. Spin–orbit coupling and phonons are left out. On nine simple solids it missed measured gaps, with phonons' effect removed, by 0.1 eV on average and 0.4 at worst. Our DFT code calculates the first step and VASP the further cycles. Our own scripts extrapolate the first step in plane waves and k-points, add the cycles' change, and interpolate onto denser bands."}, "notes": ["evGW₀, by VASP on top of our DFT code's G₀W₀, on the structure that r²SCAN relaxed in our DFT code, without spin–orbit coupling or phonons. The levels in G are iterated, while the orbitals and the screening stay r²SCAN's."], "values": {"band_gap_by_evGW₀_in_eV": 5.48, "least_direct_gap_by_evGW₀_in_eV": 5.51}, "structure": {"cell": {"a": 5.831, "b": 7.849, "c": 11.349, "alpha": 79.27, "beta": 89.44, "gamma": 70.03}, "sites": [["Cs", "2i", 0.1743, 0.6128, 0.3385], ["In", "1a", 0, 0, 0], ["In", "1f", 0.5, 0, 0.5], ["Te", "2i", 0.0721, 0.8276, 0.6524], ["Te", "2i", 0.2191, 0.5136, 0.9206], ["Te", "2i", 0.4856, 0.0227, 0.1655], ["O", "2i", 0.1108, 0.4708, 0.1016], ["O", "2i", 0.1683, 0.222, 0.4278], ["O", "2i", 0.1724, 0.7611, 0.9194], ["O", "2i", 0.2278, 0.5778, 0.7341], ["O", "2i", 0.2413, 0.127, 0.9025], ["O", "2i", 0.2761, 0.8928, 0.1477], ["O", "2i", 0.2884, 0.8168, 0.5296], ["O", "2i", 0.4076, 0.0775, 0.6733]], "relaxed_in": "r²SCAN", "starting_structure": "a measured one from the Crystallography Open Database"}, "notes_on_the_results": {"notes": ["Band gap by evGW₀: 5.48 eV, indirect, from a point near k = (0.26, 0.52, 0.41) to the zone-boundary point k = (0.5, 0.5, 0.5). At their nearest, the two edges' k-points lie 0.29 Å⁻¹ apart. The least direct gap is 5.51 eV, at a point near k = (0.43, 0.62, 0.54). Other k-points, in another valley or along a flat band, lie so near an edge in energy that whether the gap is direct is too close to tell. Taken at face value, the valence band is 0.04 eV lower at the zone-boundary point k = (0, 0.5, 0.5) than at a point near k = (0.26, 0.52, 0.41), and the conduction band is about as high at a point near k = (0.5, 0.23, 0.22) as at the zone-boundary point k = (0.5, 0.5, 0.5). Here k is in the reciprocal axes of the conventional cell.", "Between the two edge states r²SCAN gives a gap of 3.56 eV, one step of GW from it gives 5.24 and evGW₀ gives 5.48.", "One step keeps only the share Z of the correction, 0.77 at the top and 0.81 at the bottom, and iterating the levels restores part of the rest.", "Convergence: the first step is our DFT code's, extrapolated in its k-mesh and basis, with a remainder that is fitted to higher cutoffs in small cells. What the cycles add to it is VASP's, on 4 k-points with the screening cut off at 100 eV. The numerical error is about ±0.10 eV, its largest part from the first step's extrapolations.", "Spin–orbit coupling narrows r²SCAN's gap by 0.02 eV, which isn't included."], "on_the_method": {"caveats": ["The numerical error is about ±0.10 eV, its largest part from the first step's extrapolations."], "uncertainty_of_the_calculation": {"band gap": "0.1 eV"}}}, "run_times": {"this_calculation": ["Our DFT code, G₀W₀@r²SCAN quasiparticle energies with their ground state, 2 runs (26 atoms): 23 s (6 k-points, 1,205 bands, 100 eV screening cutoff) and 61 s (2 k-points, 2,431 bands, 165 eV screening cutoff) on 16 vCPUs (AMD EPYC).", "Our DFT code, G₀W₀@r²SCAN quasiparticle energies with their ground state, 2 runs (26 atoms): 59 s (12 k-points, 1,205 bands, 100 eV screening cutoff) and 1.8 min (2 k-points, 4,685 bands, 260 eV screening cutoff) on 60 vCPUs (AMD EPYC).", "Our DFT code, G₀W₀@r²SCAN quasiparticle energies with their ground state, 2 runs (26 atoms, 2 k-points): 27 s (1,205 bands, 100 eV screening cutoff) and 87 s (1,296 bands, 105 eV screening cutoff) on 4 vCPUs (AMD EPYC).", "Our DFT code, r²SCAN single point with band energies, 2 runs (26 atoms, 24 k-points): 5 s (bands at 4 k-points) and 12 s (bands at 7 k-points) on 16 vCPUs.", "Our DFT code, r²SCAN+SOC single point with band energies (26 atoms, 24 k-points, with a search for the band edges over many further k-points): 40 s on 16 vCPUs (AMD EPYC)."]}}